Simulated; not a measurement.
{"material": "amorphous SiO₂/largely crystalline HfO₂ with an oxide layer of 50% La and 50% Sc", "family": "dipole layers between amorphous silica and largely crystalline hafnia", "design": {"dopant": "La", "codopant": "Sc", "share": 50}, "added_cations_1e14_per_cm2": {"La": 3.63, "Sc": 3.63}, "method": "Learned potentials made this structure. NEP89 quenched the two films, and PET-MAD relaxed them, and then, with every mass set to 25 u, melted the middle of the stack at 5000 K, held it at 3200 K for 4.5 ps, cooled it to 1400 K in 9 ps and then to 100 K, and relaxed it. r²SCAN at 500 eV (PAW, Γ point, dipole correction) then relaxed it for up to 12 steps, towards 0.12 eV/Å. Atoms tagged 0 stayed where the potentials put them, and those tagged 2 moved as one body. The undoped stacks' and crystalline oxides' values were calculated beforehand in the DFT code, with the same PAW files. A threshold shift is the vacuum step of a blank, which is the same stack with a layer of HfO₂, less this stack's.", "check_against_measurements": "This method missed its check: for six elements, differences between mean shifts were 0.32 V off, where 0.25 was allowed and predicting no change gives 0.44. That supports a large change's direction, and not its size. The other quantities are unchecked. Measured with Sc alone, in other stacks: −0.05 V for a whole film of its oxide, with fixed charge taken out (Adachi et al., ECS Transactions 11(4), 157, 2007).", "limits": "There is no silicon channel, gate metal or fixed charge, and the layer was put at the interface by hand. The potentials have no explicit long-range electrostatics. PET-MAD's energies favour large dipoles more than r²SCAN's do, so it probably exaggerates differences between layers. The slab's free faces can set its gap. The melt's height is fixed by an assumed volume for each oxide, which the added thickness mostly repeats.", "note": "This is one small glass. Its step scatters from glass to glass by 0.6 to 1.2 V, depending on the layer, so only the mean of many is a prediction. A state's shares are as the DFT code divides it among the atoms, and another division would give other shares.", "zero_of_the_shifts": "The blank only adds HfO₂ to HfO₂, which should shift nothing, yet its vacuum step lies 0.26 ± 0.05 V from that of the stack with no layer, for an unknown cause. So the zero of these shifts is unsure by about that much, and those from the blank were mostly more negative than the measured ones.", "threshold_shift_of_all_cells_V": {"mean": -0.437, "standard_error": 0.065, "cells": 128, "mean_from_the_stack_with_no_layer": -0.172}, "r2SCAN": {"vacuum_step_hafnia_less_silica_eV": -0.421, "slab_gap_eV": 3.572, "highest_filled_state_shares": {"Si": 0.0, "O": 0.96, "Hf": 0.04, "La": 0.0, "Sc": 0.0}, "lowest_empty_state_shares": {"Si": 0.01, "O": 0.41, "Hf": 0.29, "La": 0.2, "Sc": 0.09}, "threshold_shift_V": -1.195, "largest_force_left_eV_per_angstrom": 0.108, "dopants": {"La": {"effective_coordination_number": 4.75, "oxygen_bond_angstrom": 2.406, "share_of_its_oxygens_on_Si": 0.2, "share_of_its_oxygens_on_Hf": 0.75}, "Sc": {"effective_coordination_number": 4.35, "oxygen_bond_angstrom": 2.03, "share_of_its_oxygens_on_Si": 0.53, "share_of_its_oxygens_on_Hf": 0.47}}, "Si_O_Si_bridges": 42, "oxygens_on_one_Si": 12, "O_O_bonds": 0}, "structure_from_the_learned_potentials": {"cell_angstrom": [10.5, 10.5, 29.0], "elements": "Si O Si O O O O O O Si O O O O Si Si O Si O Si O O O O Si O Si Si O O Si O O Si Si Si O O O Si O Si O O O Si Si Si Si O O O O O O O O O O O Si Si O O Si O O Si O O O O Hf O O O O O O O O O O O Hf Hf Hf O Hf O O O O O Hf Hf O O Hf O Hf O O O Hf O O O O Hf Hf O O Hf O O O O Hf Hf O O Hf Hf O O Hf O O Hf O O O Hf Hf O O O Hf O Hf O Hf O O O O O La O O Sc O Sc La O O O Sc O La Sc O La", "tags": "11101010110010101110000110000110000010011010110111100110111000100001110011112122211211121222111221212222121122212221211121121112211112211221222211111111111111111111", "positions_angstrom": [[6.761, 8.911, 10.683], [0.014, 1.203, 10.467], [4.035, 9.779, 11.498], [9.895, 1.526, 6.124], [5.692, 9.507, 11.789], [2.95, 8.216, 5.402], [9.304, 8.493, 13.626], [3.954, 6.67, 8.827], [9.143, 2.967, 11.989], [10.147, 1.691, 12.025], [7.539, 0.433, 5.355], [5.524, 9.154, 5.327], [1.141, 7.156, 11.98], [8.316, 4.594, 7.767], [3.991, 5.881, 14.745], [4.426, 3.384, 8.65], [4.172, 1.4, 17.531], [7.215, 4.511, 8.916], [2.142, 2.564, 10.288], [0.412, 2.685, 6.667], [1.203, 8.597, 7.313], [1.874, 0.763, 8.291], [1.94, 2.366, 6.251], [7.332, 5.976, 9.617], [8.025, 6.262, 11.029], [10.326, 4.081, 6.102], [7.068, 9.426, 5.797], [8.041, 10.284, 8.397], [0.317, 2.795, 8.296], [3.304, 9.448, 12.867], [9.436, 10.03, 14.092], [9.375, 7.399, 7.347], [2.1, 6.208, 6.896], [9.219, 7.242, 5.73], [4.06, 9.236, 6.056], [2.875, 1.327, 7.101], [0.928, 2.172, 12.839], [3.12, 4.274, 8.321], [8.546, 5.795, 5.405], [7.663, 3.513, 11.685], [2.662, 5.394, 13.887], [1.636, 7.568, 6.123], [7.62, 7.78, 11.471], [5.764, 4.244, 8.296], [7.523, 3.425, 10.068], [3.525, 2.335, 11.109], [8.265, 1.59, 6.232], [4.398, 8.185, 9.026], [0.531, 6.836, 10.516], [4.62, 3.114, 10.218], [7.653, 10.055, 9.957], [0.289, 7.352, 5.197], [3.415, 0.221, 6.058], [9.648, 6.101, 11.033], [3.549, 8.845, 10.252], [9.588, 9.929, 8.061], [6.535, 2.76, 12.508], [5.911, 8.202, 9.54], [9.326, 0.474, 12.772], [7.849, 1.303, 7.811], [10.303, 8.498, 8.111], [2.657, 5.803, 8.371], [1.504, 5.986, 9.535], [7.112, 9.356, 7.429], [8.732, 4.411, 6.224], [4.313, 8.902, 7.608], [8.168, 8.371, 5.196], [1.059, 1.786, 9.351], [3.902, 0.777, 11.01], [0.036, 8.121, 9.665], [4.19, 2.051, 7.747], [7.878, 3.098, 5.731], [2.67, 0.377, 18.986], [2.963, 2.637, 19.441], [0.644, 5.462, 20.079], [1.716, 1.317, 17.491], [0.763, 4.213, 23.803], [1.064, 3.035, 15.706], [4.265, 4.214, 23.803], [0.764, 9.463, 23.804], [9.516, 1.804, 21.794], [0.265, 8.316, 19.678], [4.128, 5.535, 20.113], [7.765, 9.462, 23.803], [9.705, 9.931, 19.557], [0.026, 1.226, 16.46], [6.249, 9.394, 19.25], [4.266, 9.462, 23.804], [2.915, 2.976, 17.035], [6.015, 9.779, 21.984], [6.013, 1.806, 21.794], [9.516, 9.779, 21.983], [8.189, 8.399, 18.994], [6.643, 3.234, 15.539], [7.147, 1.386, 16.216], [2.514, 8.312, 23.374], [4.261, 7.022, 23.741], [9.045, 5.468, 14.771], [9.516, 3.062, 23.376], [7.231, 5.332, 17.369], [4.265, 5.647, 22.273], [7.767, 4.213, 23.804], [7.767, 7.02, 23.744], [4.266, 1.772, 23.751], [9.575, 6.758, 19.573], [2.514, 4.531, 21.985], [6.663, 9.714, 17.293], [4.615, 0.275, 19.896], [9.516, 4.526, 21.981], [6.015, 3.062, 23.377], [9.516, 8.311, 23.375], [7.854, 0.221, 20.141], [0.765, 7.02, 23.748], [4.266, 0.4, 22.278], [2.509, 7.058, 21.79], [5.644, 7.604, 18.983], [0.766, 1.772, 23.75], [9.635, 10.128, 17.535], [5.958, 5.537, 18.915], [8.298, 8.516, 16.886], [2.517, 1.81, 21.796], [8.141, 10.087, 15.184], [5.145, 2.314, 19.054], [2.515, 3.064, 23.378], [1.826, 4.72, 17.779], [3.643, 2.843, 12.626], [2.506, 4.539, 19.666], [6.016, 4.53, 21.986], [6.016, 7.055, 21.792], [5.326, 2.837, 14.087], [7.892, 5.7, 20.059], [6.376, 3.728, 19.711], [5.718, 0.912, 14.761], [7.766, 0.397, 22.276], [0.764, 5.649, 22.274], [0.85, 0.448, 20.067], [6.879, 1.764, 18.149], [7.765, 1.77, 23.746], [0.766, 0.399, 22.277], [1.111, 7.434, 14.859], [7.767, 5.646, 22.274], [9.518, 7.055, 21.792], [6.015, 8.312, 23.374], [2.516, 9.783, 21.987], [9.856, 2.666, 18.132], [9.773, 6.897, 17.494], [5.313, 5.007, 14.367], [4.31, 7.374, 14.09], [5.874, 9.114, 14.405], [3.689, 6.2, 16.284], [7.147, 7.513, 15.581], [7.083, 5.39, 15.435], [2.691, 9.168, 18.112], [2.061, 3.361, 13.904], [8.462, 2.887, 19.805], [4.518, 4.025, 17.989], [0.243, 10.42, 14.953], [7.567, 5.129, 12.093], [2.438, 7.692, 13.395], [3.598, 2.988, 15.179], [9.964, 4.452, 16.704], [10.116, 6.779, 13.704], [8.917, 2.132, 15.767], [1.906, 7.351, 17.194]]}, "structure_after_r2SCAN": {"cell_angstrom": [10.5, 10.5, 29.0], "elements": "Si O Si O O O O O O Si O O O O Si Si O Si O Si O O O O Si O Si Si O O Si O O Si Si Si O O O Si O Si O O O Si Si Si Si O O O O O O O O O O O Si Si O O Si O O Si O O O O Hf O O O O O O O O O O O Hf Hf Hf O Hf O O O O O Hf Hf O O Hf O Hf O O O Hf O O O O Hf Hf O O Hf O O O O Hf Hf O O Hf Hf O O Hf O O Hf O O O Hf Hf O O O Hf O Hf O Hf O O O O O La O O Sc O Sc La O O O Sc O La Sc O La", "tags": "11101010110010101110000110000110000010011010110111100110111000100001110011112122211211121222111221212222121122212221211121121112211112211221222211111111111111111111", "positions_angstrom": [[6.787, 8.857, 10.678], [0.052, 1.146, 10.437], [4.09, 9.738, 11.502], [9.895, 1.526, 6.124], [5.735, 9.466, 11.781], [2.95, 8.216, 5.402], [9.492, 8.334, 13.516], [3.954, 6.67, 8.827], [9.203, 2.872, 11.954], [10.215, 1.605, 12.008], [7.539, 0.433, 5.355], [5.524, 9.154, 5.327], [1.248, 7.073, 11.919], [8.316, 4.594, 7.767], [4.217, 5.726, 14.499], [4.426, 3.384, 8.65], [4.467, 1.161, 17.412], [7.222, 4.488, 8.915], [2.182, 2.528, 10.275], [0.412, 2.685, 6.667], [1.203, 8.597, 7.313], [1.874, 0.763, 8.291], [1.94, 2.366, 6.251], [7.346, 5.932, 9.65], [8.042, 6.195, 11.066], [10.326, 4.081, 6.102], [7.068, 9.426, 5.797], [8.041, 10.284, 8.397], [0.317, 2.795, 8.296], [3.346, 9.435, 12.868], [9.62, 9.865, 14.004], [9.375, 7.399, 7.347], [2.1, 6.208, 6.896], [9.219, 7.242, 5.73], [4.06, 9.236, 6.056], [2.875, 1.327, 7.101], [1.002, 2.1, 12.798], [3.12, 4.274, 8.321], [8.546, 5.795, 5.405], [7.728, 3.401, 11.626], [2.832, 5.208, 13.768], [1.636, 7.568, 6.123], [7.603, 7.709, 11.495], [5.764, 4.244, 8.296], [7.586, 3.371, 10.009], [3.578, 2.245, 11.062], [8.265, 1.59, 6.232], [4.424, 8.172, 9.025], [0.543, 6.809, 10.495], [4.646, 3.093, 10.205], [7.682, 10.006, 9.955], [0.289, 7.352, 5.197], [3.415, 0.221, 6.058], [9.675, 6.083, 11.062], [3.588, 8.774, 10.281], [9.588, 9.929, 8.061], [6.6, 2.566, 12.351], [5.946, 8.169, 9.511], [9.433, 0.354, 12.724], [7.849, 1.303, 7.811], [10.303, 8.498, 8.111], [2.657, 5.803, 8.371], [1.47, 5.948, 9.49], [7.112, 9.356, 7.429], [8.732, 4.411, 6.224], [4.313, 8.902, 7.608], [8.168, 8.371, 5.196], [1.073, 1.78, 9.345], [3.959, 0.697, 10.895], [0.032, 8.102, 9.663], [4.19, 2.051, 7.747], [7.878, 3.098, 5.731], [3.018, 0.131, 18.854], [3.275, 2.429, 19.293], [0.986, 5.209, 19.959], [2.028, 1.042, 17.362], [1.133, 3.934, 23.668], [1.312, 2.823, 15.67], [4.635, 3.935, 23.668], [1.134, 9.184, 23.669], [9.886, 1.525, 21.659], [0.633, 8.047, 19.512], [4.509, 5.264, 19.986], [8.134, 9.183, 23.668], [10.058, 9.664, 19.446], [0.3, 1.022, 16.391], [6.579, 9.076, 19.223], [4.636, 9.183, 23.668], [3.172, 2.745, 16.955], [6.385, 9.5, 21.849], [6.383, 1.527, 21.659], [9.886, 9.5, 21.848], [8.524, 8.137, 18.956], [6.902, 3.028, 15.34], [7.417, 1.21, 16.062], [2.884, 8.033, 23.239], [4.631, 6.743, 23.606], [9.287, 5.254, 14.654], [9.886, 2.784, 23.241], [7.579, 5.028, 17.191], [4.635, 5.368, 22.138], [8.137, 3.934, 23.669], [8.137, 6.742, 23.609], [4.636, 1.493, 23.616], [9.917, 6.501, 19.469], [2.884, 4.252, 21.85], [6.95, 9.442, 17.27], [4.958, 0.018, 19.777], [9.886, 4.248, 21.846], [6.385, 2.783, 23.242], [9.886, 8.032, 23.24], [8.211, -0.016, 20.015], [1.135, 6.742, 23.613], [4.636, 0.121, 22.143], [2.879, 6.779, 21.655], [6.014, 7.29, 18.833], [1.136, 1.493, 23.614], [9.939, 9.858, 17.425], [6.31, 5.232, 18.761], [8.571, 8.282, 16.835], [2.887, 1.531, 21.66], [8.35, 9.9, 15.115], [5.478, 2.055, 18.911], [2.885, 2.785, 23.243], [2.196, 4.54, 17.657], [3.754, 2.66, 12.593], [2.855, 4.328, 19.553], [6.386, 4.251, 21.85], [6.386, 6.776, 21.657], [5.492, 2.6, 13.997], [8.256, 5.396, 19.914], [6.706, 3.446, 19.594], [5.935, 0.696, 14.665], [8.136, 0.118, 22.141], [1.134, 5.37, 22.139], [1.202, 0.176, 19.936], [7.204, 1.55, 17.987], [8.135, 1.492, 23.611], [1.136, 0.12, 22.142], [1.328, 7.285, 14.757], [8.137, 5.367, 22.139], [9.888, 6.776, 21.657], [6.385, 8.033, 23.239], [2.886, 9.504, 21.851], [10.193, 2.411, 18.029], [10.042, 6.659, 17.382], [5.509, 4.788, 14.206], [4.542, 7.161, 13.707], [6.068, 8.866, 14.431], [4.0, 6.182, 16.027], [7.401, 7.298, 15.494], [7.308, 5.166, 15.26], [3.049, 8.94, 17.972], [2.227, 3.207, 13.864], [8.796, 2.61, 19.711], [4.883, 3.782, 17.83], [0.444, 10.258, 14.829], [7.619, 5.009, 12.088], [2.608, 7.609, 13.282], [3.809, 2.814, 15.101], [10.157, 4.245, 16.604], [10.323, 6.62, 13.629], [9.193, 1.95, 15.683], [2.178, 7.127, 17.086]]}, "run_times": ["melt and quench of 2 cells with the learned potential PET-MAD, 64 runs (164 atoms): 2,180 to 5,998 s each on 4 vCPUs (AMD EPYC, Intel Xeon).", "r²SCAN relaxation, 128 runs (164 atoms): 141 to 934 s each on 16 vCPUs (AMD EPYC, Intel Xeon).", "HSE06 single point, 4 runs (164 atoms): 595 to 769 s each on 16 vCPUs (AMD EPYC, Intel Xeon)."]}